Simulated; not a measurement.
{"formula": "La2CoIr3As4", "space_group": "P-4m2", "property": "relaxed structure and formation energy", "method": {"name": "r²SCAN", "program": "dft", "known_error": "On magnetic metals in our tests, it missed measured formation enthalpies by 0.08 eV per atom and volumes by 2% on average. Its competing phases and elements may have used any of our builds. Put on one zero, their energies agreed within 0.13 meV per atom in nine of ten, but about one magnetic run in fifty ended in another state."}, "notes": ["A learned potential took the relaxation's first steps, and DFT finished it. No distortion of lower symmetry was looked for, except any that an order of spins or orbitals brings, so the crystal may be unstable against one.", "The values with spin–orbit coupling rest on a further run, with no atom moved and the spins started along c. All the others leave it out.", "The hull is built from a list of measured and predicted phases of these elements, in the same method. Most of those were relaxed by a learned potential and then loosely by DFT, which in a few left the potential's cell as it was.", "In our tests the cohesive energies of 22 transition metals missed by 0.4 eV per atom on average, and a compound carries its elements' errors in proportion.", "The states at the Fermi level are averaged over about 0.1 eV.", "A label such as Ir1 counts that element's sites, in the structure's order.", "Our list of phases has no other structure of this formula, so none was compared.", "r²SCAN puts the magnetic metals Cr, Fe and Co too low in energy beside many of their compounds, so one that has been made can seem unstable, most of all where that element is among its competing phases. In our tests, the formation energies of CoSb, Co₂P, Zr₂Co, HfCo₂, FeGe, FeSi and Cr₃Si lay about 0.1 to 0.2 eV per atom above measured ones, but those of Pt's alloys with Cr or Fe (CrPt₃, FePt, FePt₃ and Fe₃Pt) lay about as far below.", "r²SCAN can give a metal moments that are too large, or that the real one lacks, and can choose the wrong order."], "values": {"formation_energy_eV_per_atom": -0.863, "energy_above_hull_meV_per_atom": 39, "cohesive_energy_eV_per_atom": 5.41, "band_gap_eV": 0.0, "states_at_fermi_level_per_eV_per_atom": 0.44, "unenhanced_sommerfeld_coefficient_mJ_per_K2_per_mol_of_atoms": 1.04, "density_g_per_cm3": 10.86, "volume_Å3_per_atom": 18.56, "magnetic_order": "antiferromagnetic", "kind_of_order_is_decided_in_this_method": true, "net_moment_μB_per_formula_unit": 0.0, "formation_energy_with_spin_orbit_eV_per_atom": -0.855, "band_gap_with_spin_orbit_eV": 0.0, "states_at_fermi_level_with_spin_orbit_per_eV_per_atom": 0.44, "dimensions_of_bonding": 3, "is_polar": false, "nearest_neighbours_Å": {"Ir–As": 2.46, "Co–As": 2.51, "La–As": 3.25}, "neighbours": {"La": "8 As (4 at 3.25 and 4 at 3.32 Å), 2 Co at 3.29 Å and 7 Ir (2 at 3.29, 4 at 3.34 and 1 at 3.54 Å) [1 more As at 3.71 Å]", "Co": "4 As at 2.51 Å, 4 Ir at 3.08 Å and 4 La at 3.29 Å [CoAs₄ tetrahedron, angles 104 to 121°]", "Ir1": "4 As at 2.51 Å, 4 Co at 3.08 Å and 4 La at 3.29 Å [IrAs₄ tetrahedron, angles 104 to 121°]", "Ir2": "5 As (4 at 2.46 and 1 at 2.50 Å) and 5 La (4 at 3.34 and 1 at 3.54 Å) [distorted IrAs₅ square pyramid]", "As1 and As2": "4 Ir at 2.46 Å and 4 La at 3.25 Å", "As3": "3 Ir (1 at 2.50 and 2 at 2.51 Å), 2 Co at 2.51 Å and 4 La at 3.32 Å"}, "shortest_distances_of_other_pairs_Å": {"Ir–Ir": 3.82}, "lowest_mixture_of_other_formulas": [{"formula": "LaAs", "space_group": "Fm-3m", "share_of_atoms": 0.4, "formation_energy_eV_per_atom": -1.838, "structure_is_from": "the Materials Project"}, {"formula": "IrAs2", "space_group": "P2_1/c", "share_of_atoms": 0.3, "formation_energy_eV_per_atom": -0.555, "structure_is_from": "the Materials Project"}, {"formula": "Ir", "share_of_atoms": 0.2}, {"formula": "Co", "share_of_atoms": 0.1}], "energy_above_that_mixture_meV_per_atom": 39}, "structure": {"cell": {"a": 4.362, "c": 9.753}, "sites": [["La", "2g", 0, 0.5, 0.2526], ["Co", "1a", 0, 0, 0], ["Ir", "1b", 0.5, 0.5, 0], ["Ir", "2g", 0, 0.5, 0.6157], ["As", "1c", 0.5, 0.5, 0.5], ["As", "1d", 0, 0, 0.5], ["As", "2g", 0, 0.5, 0.8725]], "relaxed_in": "r²SCAN", "before_relaxation": {"source": "a calculated one from the Alexandria database", "space_group": "P-4m2", "cell": {"a": 4.357, "c": 9.883}, "sites": [["La", "2g", 0, 0.5, 0.2503], ["Co", "1a", 0, 0, 0], ["Ir", "1b", 0.5, 0.5, 0], ["Ir", "2g", 0, 0.5, 0.6203], ["As", "1c", 0.5, 0.5, 0.5], ["As", "1d", 0, 0, 0.5], ["As", "2g", 0, 0.5, 0.8721]]}}, "notes_on_the_results": {"notes": ["Through its 8 As, La shares faces with 4 La and 5 Ir, edges with 4 La, 2 Co and 2 Ir, and corners with 4 La, 4 Co and 8 Ir. Through its 4 As, Co shares edges with 4 La and 4 Ir, and corners with 8 La, 4 Co (Co–As–Co 121°) and 4 Ir. Through its 4 As, Ir1 shares edges with 4 La and 4 Co, and corners with 8 La and 8 Ir (Ir–As–Ir 120 to 121°). Through its 5 As, Ir2 shares faces with 5 La, edges with 4 Ir, and corners with 4 La, 2 Co and 6 Ir (Ir–As–Ir 120 to 125°).", "The formation energy is relative to double hcp La, ferromagnetic fcc Co (lower in r²SCAN than its usual form), fcc Ir and black As (not its usual form)."]}, "run_times": {"relaxation_and_ground_state": ["The learned potential PET-OMat, first guess at the structure, which DFT may not use (10 atoms): 12 s on 4 vCPUs (Intel Xeon).", "r²SCAN single point, 4 runs (10 atoms): from 18 s (256 k-points, light settings) to 36 s (324 k-points, spin-polarised, light settings) on 4 vCPUs (AMD EPYC), summing to 1.7 min.", "r²SCAN single point, 9 runs (spin-polarised): from 21 s (20 atoms, 128 k-points, light settings) to 2.5 min (40 atoms, 128 k-points) on 16 vCPUs (AMD EPYC), summing to 6.8 min.", "r²SCAN relaxation, 3 runs (spin-polarised, 5 steps): from 22 s (10 atoms, 196 k-points) to 99 s (40 atoms, 49 k-points) on 16 vCPUs (AMD EPYC), summing to 2.7 min.", "r²SCAN single point with band energies (20 atoms, 256 k-points, bands at 65 k-points, spin-polarised): 76 s on 16 vCPUs (AMD EPYC).", "r²SCAN single point with density of states (20 atoms, 75 k-points, 600-point k-mesh for the density of states, spin-polarised): 39 s on 16 vCPUs (AMD EPYC).", "r²SCAN+SOC single point with density of states (20 atoms, 75 k-points, 600-point k-mesh for the density of states): 96 s on 16 vCPUs (AMD EPYC).", "Together these used 3.6 vCPU-hours."]}}